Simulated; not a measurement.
{"formula": "MgFe2O4", "space_group": "Imma", "property": "the elastic constants, and the bulk, shear and Young's moduli, in a hybrid", "method": {"name": "small strains in a hybrid, starting from the crystal as relaxed in HSEsol", "program": "dft", "run_in": "HSEsol", "as_run": ["The DFT code strained the relaxed crystal in HSEsol. Its stresses aren't corrected for its coarse k-mesh, since r²SCAN may not hold this insulator's state."], "by_quantity": ["elastic constant C₁₁, elastic constant C₁₂, elastic constant C₁₃, elastic constant C₃₃, elastic constant C₄₄, elastic constant C₆₆: HSEsol; in the model cell's axes, which needn't be the real crystal's"], "in_general": "The crystal is strained slightly along each independent direction, in the hybrid that relaxed it and its own magnetic order. Each cell's atoms are relaxed on a coarse k-mesh, and r²SCAN's change of stress on a fine one corrects for that, except in a magnetic or correlated insulator, or where a strain nearly closes r²SCAN's gap. The moduli are Hill's means at 0 K. The DFT code relaxes the crystal and each strained cell's atoms, and gives the stresses. Our own scripts combine them and fit the constants.", "caveats": ["The real crystal is a cubic spinel that is mostly inverse, with Mg and Fe mixed on the octahedral sites. This is an ordered model of the wholly inverse one, in Imma, whose a and b axes lie at 45° to the cube's."]}, "caution": "Some of these results are doubtful; see the notes after them.", "structure": {"cell": {"a": 5.865, "b": 5.871, "c": 8.283}, "sites": [["Mg", "4a", 0, 0, 0], ["Fe", "4c", 0.25, 0.25, 0.25], ["Fe", "4e", 0, 0.25, 0.6194], ["O", "8h", 0, 0.0132, 0.2491], ["O", "8i", 0.2418, 0.25, 0.0123]], "relaxed_in": "HSEsol", "starting_structure": "a guess, made by putting its elements into the structure of NiFe2O4 from the Materials Project"}, "values": {"bulk_modulus_in_GPa": 196, "shear_modulus_in_GPa": 88, "Young's_modulus_in_GPa": 229}, "notes_on_the_results": {"notes": ["The DFT code strained the relaxed crystal in HSEsol. Its stresses aren't corrected for its coarse k-mesh, since r²SCAN may not hold this insulator's state.", "Elastic constants in GPa (atoms relaxed under strains of about 1%, x along a and y in the plane of a and b): C₁₁ = 327, C₁₂ = 114, C₁₃ = 146, C₂₂ = 318, C₂₃ = 156, C₃₃ = 286, C₄₄ = 104, C₅₅ = 106, C₆₆ = 66.4.", "A polycrystal, by Hill's mean: bulk modulus 196 GPa, shear modulus 87.6 GPa, Young's modulus 229 GPa, Poisson's ratio 0.31."]}, "run_times": {"this_calculation": ["HSEsol relaxation in a fixed cell for the elastic constants, 7 runs (14 atoms, 4×4×4 k-mesh, spin-polarised): from 6.0 min (3 steps) to 13 min (6 steps) on 16 vCPUs, summing to 70 min."]}}